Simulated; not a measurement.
{"formula": "Ti4CoIr3", "space_group": "I4/mmm", "property": "magnetocrystalline anisotropy and orbital moments", "method": {"name": "r²SCAN with spin–orbit coupling, in the projected form, by second variation, summed by tetrahedra", "program": "dft", "known_error": "On 20 ferromagnetic metals in our tests, given their measured structures and orders, it had the measured easy direction for 16 and the anisotropy constant within a factor of two for 10, but another order can reverse its sign. r²SCAN has no unique form for spins that can tilt. On 60 random magnets with small cells, in the DFT code but with smearing, older PAW data and coarser k-meshes, the spin–orbit part in its multicollinear form, which we trust less, differed from the projected form's by a median of 21%, and had the other sign for 6. In the projected form, second variation came within 10% of self-consistent runs for 56 of the 58 of those that had both."}, "notes": ["In the calculated order, spins are opposed in half of the Co–Co pairs at 4.37 Å and in all at 6.18 Å. The real crystal's pattern can be another.", "With so heavy an element, second variation can be a third off a self-consistent result.", "The anisotropy is for 0 K, and includes the dipolar energy. We haven't tested the orbital moments against measurements.", "An element's sites are numbered as they come in the structure.", "The remaining notes are on the crystal's structure and ground state.", "r²SCAN puts the magnetic metals Cr, Fe and Co too low in energy beside many of their compounds, so one that has been made can seem unstable, most of all where that element is among its competing phases.", "r²SCAN can give a metal moments that are too large, or that the real one lacks, and can choose the wrong order."], "caution": "The crystal's structure or ground state is in some doubt; see the notes after the results.", "structure": {"cell": {"a": 4.373, "c": 12.243}, "sites": [["Ti", "8g", 0, 0.5, 0.1226], ["Co", "2a", 0, 0, 0], ["Ir", "2b", 0, 0, 0.5], ["Ir", "4e", 0, 0, 0.2394]], "relaxed_in": "r²SCAN", "starting_structure": "a calculated one from the Alexandria database"}, "values": {"anisotropy_constant_MJ_per_m3": 0.028, "anisotropy_energy_meV_per_magnetic_atom": 0.02, "easy_axis": "a", "hard_axis": "[0 1 −0.26]", "direction_is_clear_of_the_k_point_error": false, "orbital_moments_μB": {"spins along a": {"Ti": -0.008, "Co": 0.048, "Ir2": 0.003}, "spins along [021]": {"Ti": -0.003, "Co": 0.049, "Ir2": 0.003}}}, "ground_state": {"method": "r²SCAN", "program": "dft", "energy_above_hull_meV_per_atom": 27, "magnetic_order": "antiferromagnetic", "kind_of_order_is_decided_in_this_method": false}, "notes_on_the_results": {"notes": ["Spin–orbit coupling is added to the collinear state by second variation. In r²SCAN the spin moments within atomic spheres are Co ±1.74 μB.", "The easiest direction comes out as a. Spins along [021] cost 0.0202 meV per magnetic atom more, and along [0 1 −0.26], the hardest, 0.0632. The barrier between the first two is K = 0.0276 MJ/m³, to within about 0.0144 from the k-points and how they are summed. K is too near its error, so which direction is easier isn't settled. The order has less symmetry than the crystal, and this is for the domain whose spins are reversed by the shortest step along b and kept by that along a.", "In meV per magnetic atom, the energy along [021] less that along a is made of +0.0036 from spin–orbit coupling in second variation with smearing, +0.0107 from removing the smearing and +0.0059 from the dipolar fields between the atoms (without a sample's shape). Half the change in each element's spin–orbit energy is Ti +0.0016, Co +0.0032, Ir +0.0037. That splits what two elements cause together equally between them, and would add up to the first part if second order were exact. Here the shares add up to +0.0085, which is far from it, so they are at best a rough guide to which element causes the anisotropy.", "Orbital moments are means over a site's atoms, projected on orthogonalised (Löwdin) atomic orbitals, in second variation, and positive where parallel to the atom's spin.", "The dipolar part is summed over the spin density of the run without spin–orbit coupling. It leaves out each atom's field on itself, taking an atom to be all the points that lie nearest to it.", "In its projected form, r²SCAN sees the spin density only along the direction that is being tested, so a tilt of the spins away from that direction has no exchange field.", "The finest k-mesh has 1,800 points. The directions' energies are summed on it by tetrahedra, which have no smearing but converge more slowly with the k-mesh. The density, the spin and orbital moments and the elements' shares have a Gaussian smearing of 0.1 eV. The PAW data and the cutoff, of 627 eV, are the defaults of the DFT code.", "The remaining notes are on the crystal's structure and ground state.", "The magnetic order is undecided, since the lowest states are too close to rank with confidence."]}, "run_times": {"this_property": ["r²SCAN single point (16 atoms, 225 k-points, spin-polarised): 1.8 min on 8 vCPUs (Intel Xeon).", "NumPy and SciPy, dipolar sum over the spin density: 12 s on 8 vCPUs (Intel Xeon).", "r²SCAN single point with force-theorem magnetic anisotropy, continued from the converged state (16 atoms, 225 k-points, 1,800-point k-mesh for the non-self-consistent bands, spin-polarised): 23 min on 8 vCPUs (Intel Xeon).", "Together these used 3.4 vCPU-hours."]}}